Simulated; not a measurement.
{"formula": "U2Re3Si5", "space_group": "P4/mnc", "property": "magnetic ground state among collinear orders", "method": {"name": "r²SCAN", "program": "dft", "known_error": "On compounds of Ce, Yb and the actinides in our tests, it told rightly whether a magnet has a net moment or is an antiferromagnet in 29 of 41, and gave moments to 30 of 43 that have no magnetic order. Its competing phases and elements may have used any of our builds. Put on one zero, their energies agreed within 0.13 meV per atom in nine of ten, but about one magnetic run in fifty ended in another state."}, "notes": ["The moments are spins alone, and a site's is that within a sphere whose radius is about 0.4 of its atom's shortest bond.", "A label such as Re1 counts that element's sites, in the structure's order.", "The values with spin–orbit coupling rest on a further run, with no atom moved and the spins started along c. All the others leave it out. A small change in an actinide's spin doesn't show that the coupling matters little.", "A partly filled 5f shell has several states in r²SCAN, and a calculation can end in one that is up to 0.1 eV per atom above the lowest, with another gap and another ranking of the magnetic orders. In our tests, r²SCAN's volumes for metals with moments on uranium ran from 4% too small to 7% too large.", "The moments on uranium are the spins alone, without the orbital moment, which opposes the spin and is usually as large or larger. The real moments on uranium, and their order, may be quite different, and in many such metals they vanish.", "DFT can miss strong correlation in the 5f bands of uranium, so the real states at the Fermi level may be quite different.", "r²SCAN can give a metal moments that are too large, or that the real one lacks, and can choose the wrong order."], "caution": "Some of these results are doubtful; see the notes after them.", "values": {"magnetic_order": "antiferromagnetic", "kind_of_order_is_decided_in_this_method": true, "net_moment_μB_per_formula_unit": 0.0, "site_moments_μB": {"U": [2.03, -2.03], "Re1": [0.11, -0.11], "Re2": [0.08, -0.08]}, "with_spin_orbit": {"sizes_of_spin_moments_μB": {"U": 1.81}}, "without_it_on_the_same_k_points": {"sizes_of_spin_moments_μB": {"U": 2.03}}, "list_of_orders": [{"order": "the ground state's order (spins opposed in all of the U–U pairs at 3.85 Å, none at 4.03 Å and none at 5.44 Å)", "energy_meV_per_magnetic_atom": -7.3}, {"order": "parallel spins", "energy_meV_per_magnetic_atom": 0}, {"order": "spins opposed in none of the U–U pairs at 3.85 Å, all at 4.03 Å and none at 5.44 Å", "energy_meV_per_magnetic_atom": 2.3}, {"order": "spins opposed in half of the U–U pairs at 3.85 Å, half at 4.03 Å and none at 5.44 Å", "energy_meV_per_magnetic_atom": 3.6}]}, "structure": {"cell": {"a": 11.01, "c": 5.451}, "sites": [["U", "8h", 0.0734, 0.2358, 0], ["Re", "4d", 0, 0.5, 0.25], ["Re", "8h", 0.3564, 0.6234, 0], ["Si", "4e", 0, 0, 0.2407], ["Si", "8g", 0.1729, 0.6729, 0.25], ["Si", "8h", 0.1857, 0.4748, 0]], "relaxed_in": "r²SCAN", "starting_structure": "a calculated one from the Materials Project"}, "ground_state": {"method": "r²SCAN", "program": "dft", "energy_above_hull_meV_per_atom": 0}, "notes_on_the_results": {"notes": ["By their coarse meshes of k-points, the list's energies can be several meV off.", "Spins are opposed in all of the U–U pairs at 3.85 Å and in none at 4.03 Å. The spins form (110) layers 1.1 to 3.0 Å apart, two up and two down.", "This is the lowest state found from 37 collinear starts. The list's distances and energies, per U, are from rougher runs with fewer k-points, on the structure relaxed from parallel spins. With the two compared states relaxed and with the full k-points, this state lies 9.9 meV per U below parallel spins. The list leaves out further states, from +4.9 up."]}}